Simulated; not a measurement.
{"series": "CH2CHCHCH2O* → CH2CHCCH2O* + H*, on the clean faces of conductors", "what_changes": "the face", "about": "These values are gathered from the members' own records, and the series may have further members that aren't given here. A pair of members is compared in the methods that have both. The methods disagree on it if two put it in opposite orders, each by more than any stated margin, and it's otherwise too close to tell if one is within that margin. Signs are counted likewise. A percentage is null where the mean size is within the margin. Agreement between methods doesn't show that they're right.", "quantities": [{"quantity": "the reaction's energy, in eV", "methods_and_checks": ["Plane-wave PAW DFT. rev-vdW-DF2 made the structures and vibrations, from starts that learned potentials proposed, and r²SCAN+rVV10, optB88-vdW and RPBE are single points on those structures. optB88-vdW is close kin to rev-vdW-DF2, so their agreement shows little, and RPBE has no dispersion, so it binds large fragments too weakly. A star marks what is adsorbed. Each fragment is alone in its cell on a clean face, where a film that grows is crowded and rough. Energies are electronic, with no zero-point energy unless they say so. Against 9 binding energies of H, O and small molecules on Ru, Rh and Ir, derived from measurements, the mean absolute error was 0.33 eV (29% of the mean size) in rev-vdW-DF2, 0.49 (43%) in r²SCAN+rVV10, 0.33 (29%) in optB88-vdW and 0.29 (25%) in RPBE. In rev-vdW-DF2, all of them were too strong. RPBE's error is mostly that of NH₃ and two alkanes, which it binds too weakly or not at all. In rev-vdW-DF2, 7 differences between them of over 0.2 eV (0.61 on average) were 25% off, and 100% had the right sign. So rev-vdW-DF2 missed our pass mark (0.2 eV and 25%, with differences under 50% off and 85% right in sign). Trends between faces are barely tested. No measured case had a halogen, a precursor or a large ligand, or was on Mo or a compound."], "members": [{"member": "Ru(10-11)", "rev-vdW-DF2": -0.47, "r²SCAN+rVV10": -0.52, "optB88-vdW": -0.43, "RPBE": -0.41}, {"member": "Ru(10-15)", "rev-vdW-DF2": -0.04, "r²SCAN+rVV10": -0.17, "optB88-vdW": 0.09, "RPBE": 0.56}], "agreement": {"margin": 0.05, "all methods but RPBE": {"on_each_member's_sign": {"agree": 1, "disagree": 1}, "on_each_pair's_order": {"agree": 1, "disagree": 0}}, "all methods": {"on_each_member's_sign": {"agree": 1, "disagree": 1}, "on_each_pair's_order": {"agree": 1, "disagree": 0}}, "r²SCAN+rVV10 against rev-vdW-DF2": {"on_each_member's_sign": {"agree": 1, "disagree": 0, "too_close_to_tell": 1}, "on_each_pair's_order": {"agree": 1, "disagree": 0}, "mean_difference": -0.09, "mean_absolute_difference_as_percent_of_the_mean_size": 35.3, "mean_absolute_difference_in_changes_between_members_as_percent_of_their_mean_size": 18.6}, "optB88-vdW against rev-vdW-DF2": {"on_each_member's_sign": {"agree": 1, "disagree": 0, "too_close_to_tell": 1}, "on_each_pair's_order": {"agree": 1, "disagree": 0}, "mean_difference": 0.085, "mean_absolute_difference_as_percent_of_the_mean_size": 33.3, "mean_absolute_difference_in_changes_between_members_as_percent_of_their_mean_size": 20.9}, "RPBE against rev-vdW-DF2": {"on_each_member's_sign": {"agree": 1, "disagree": 0, "too_close_to_tell": 1}, "on_each_pair's_order": {"agree": 1, "disagree": 0}, "mean_difference": 0.33, "mean_absolute_difference_as_percent_of_the_mean_size": 129.4, "mean_absolute_difference_in_changes_between_members_as_percent_of_their_mean_size": 125.6}}}, {"quantity": "the barrier, as the rise from the reactants to the highest of them, the top and the products, in eV", "methods_and_checks": ["Plane-wave PAW DFT. rev-vdW-DF2 made the structures and vibrations, from starts that learned potentials proposed, and r²SCAN+rVV10, optB88-vdW and RPBE are single points on those structures. optB88-vdW is close kin to rev-vdW-DF2, so their agreement shows little, and RPBE has no dispersion, so it binds large fragments too weakly. A star marks what is adsorbed. Each fragment is alone in its cell on a clean face, where a film that grows is crowded and rough. Energies are electronic, with no zero-point energy unless they say so. Against 15 barriers of small molecules on Ru, Rh, Ir and NiAl, derived from measurements (three are those of functionals that match molecular beams, one of them RPBE), the mean absolute error was 0.41 eV (46% of the mean size) in rev-vdW-DF2, 0.50 (55%) in r²SCAN+rVV10, 0.35 (39%) in optB88-vdW and 0.16 (18%) in RPBE. On average rev-vdW-DF2 put the 7 from the gas 0.56 eV (77%) too low, the 5 splittings on the surface 0.29 eV (31%) too low and the 3 recombinations 0.28 eV (22%) too high. In rev-vdW-DF2, 29 differences between them of over 0.2 eV (0.87 on average) were 58% off, and 86% had the right sign. So rev-vdW-DF2 missed our pass mark (0.2 eV and 25%, with differences under 50% off and 85% right in sign). RPBE met it. Trends between faces are barely tested. No measured case had a halogen, a precursor or a large ligand, or was on Mo or a silicide."], "members": [{"member": "Ru(10-11)", "rev-vdW-DF2": 0.15, "r²SCAN+rVV10": 0.15, "optB88-vdW": 0.19, "RPBE": 0.2}, {"member": "Ru(10-15)", "rev-vdW-DF2": 0.6, "r²SCAN+rVV10": 0.5, "optB88-vdW": 0.78, "RPBE": 1.23}], "agreement": {"margin": 0.05, "all methods but RPBE": {"on_each_member's_sign": {"agree": 2, "disagree": 0}, "on_each_pair's_order": {"agree": 1, "disagree": 0}}, "all methods": {"on_each_member's_sign": {"agree": 2, "disagree": 0}, "on_each_pair's_order": {"agree": 1, "disagree": 0}}, "r²SCAN+rVV10 against rev-vdW-DF2": {"on_each_member's_sign": {"agree": 2, "disagree": 0}, "on_each_pair's_order": {"agree": 1, "disagree": 0}, "mean_difference": -0.05, "mean_absolute_difference_as_percent_of_the_mean_size": 13.3, "mean_absolute_difference_in_changes_between_members_as_percent_of_their_mean_size": 22.2}, "optB88-vdW against rev-vdW-DF2": {"on_each_member's_sign": {"agree": 2, "disagree": 0}, "on_each_pair's_order": {"agree": 1, "disagree": 0}, "mean_difference": 0.11, "mean_absolute_difference_as_percent_of_the_mean_size": 29.3, "mean_absolute_difference_in_changes_between_members_as_percent_of_their_mean_size": 31.1}, "RPBE against rev-vdW-DF2": {"on_each_member's_sign": {"agree": 2, "disagree": 0}, "on_each_pair's_order": {"agree": 1, "disagree": 0}, "mean_difference": 0.34, "mean_absolute_difference_as_percent_of_the_mean_size": 90.7, "mean_absolute_difference_in_changes_between_members_as_percent_of_their_mean_size": 128.9}}}]}